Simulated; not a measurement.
{"formula": "C16H16O14U", "space_group": "P-1", "property": "effective masses", "method": {"name": "r²SCAN+rVV10 without spin–orbit coupling or phonons, as the bare bands' conductivity masses, averaged over each edge's carriers at 300 K", "program": "The DFT code and BoltzTraP2 26.3.1"}, "notes": ["A carrier's mass is the harmonic mean over directions.", "The distance to the next band is the least at one k-point, among the states within 0.1 eV of the edge.", "A density-of-states mass gives the effective density of states at 300 K, and can lie under the conductivity mass where a band isn't parabolic.", "Values are capped at 50 mₑ. A heavier mass is only rough, and the interpolation's noise can make it far too light.", "In reality an actinide's 5f bands are much changed by spin–orbit coupling and by correlation, which are left out, so the figures for any edge that is made of them are only a rough guide.", "Coordinates of k are in the reciprocal axes of the conventional cell.", "The remaining notes are on the crystal's structure and ground state.", "The gap in r²SCAN+rVV10 is typically 20 to 30% too narrow, by our tests.", "With spin–orbit coupling a gap in r²SCAN+rVV10 is usually too narrow, so it needn't be nearer the real one than the gap without."], "caution": "Some of these results are doubtful; see the notes after them.", "structure": {"cell": {"a": 5.46, "b": 6.449, "c": 13.662, "alpha": 98.72, "beta": 91.72, "gamma": 113}, "sites": [["U", "1a", 0, 0, 0], ["H", "2i", 0.0936, 0.9594, 0.3322], ["H", "2i", 0.14, 0.6449, 0.2033], ["H", "2i", 0.2379, 0.8076, 0.4126], ["H", "2i", 0.3985, 0.5995, 0.5124], ["H", "2i", 0.4278, 0.8293, 0.1956], ["H", "2i", 0.3936, 0.7396, 1.0043], ["H", "2i", 0.4575, 0.6452, 0.9005], ["H", "2i", 0.4444, 0.6102, 0.2925], ["C", "2i", 0.0145, 0.9455, 0.6319], ["C", "2i", 0.0533, 0.9393, 0.5306], ["C", "2i", 0.0848, 0.8696, 0.7986], ["C", "2i", 0.1154, 0.8324, 0.6898], ["C", "2i", 0.1988, 0.8157, 0.4899], ["C", "2i", 0.2524, 0.7029, 0.6472], ["C", "2i", 0.2945, 0.699, 0.547], ["C", "2i", 0.3336, 0.5616, 0.7057], ["O", "2i", 0.0882, 0.7828, 0.0384], ["O", "2i", 0.1422, 0.2131, 0.1701], ["O", "2i", 0.2532, 0.5272, 0.7877], ["O", "2i", 0.2843, 0.0028, 0.8595], ["O", "2i", 0.3102, 0.7425, 0.2411], ["O", "2i", 0.4621, 0.2748, 0.0322], ["O", "2i", 0.4882, 0.4722, 0.6619]], "relaxed_in": "r²SCAN+rVV10", "starting_structure": "a measured one from the Crystallography Open Database"}, "values": {"electron_mass_mₑ": "over 50", "electron_masses_by_direction_mₑ": {"at 5° from the normal to the bc plane": "over 50", "at 3° from b": "over 50", "at 4° from the normal to the ab plane": "over 50"}, "electron_density_of_states_mass_mₑ": 40, "effective_density_of_conduction_states_at_300_K_per_cm3": 6.3e+21, "conduction_bottom_at": "zone-boundary point k = (0.5, 0, 0)", "distance_to_the_next_conduction_band_eV": 0.03, "hole_mass_mₑ": 2.4, "hole_masses_by_direction_mₑ": {"at 10° from b": 0.95, "at 11° from the normal to the bc plane": 4.7, "normal to the ab plane": "over 50"}, "hole_density_of_states_mass_mₑ": 3.2, "effective_density_of_valence_states_at_300_K_per_cm3": 1.4e+20, "valence_top_at": "zone-boundary point k = (0.5, 0, −0.5)", "distance_to_the_next_valence_band_eV": 0.36}, "ground_state": {"method": "r²SCAN+rVV10", "program": "dft", "energy_above_hull_meV_per_atom": 121, "magnetic_order": "none"}, "notes_on_the_results": {"notes": ["The conduction band comes within 0.02 eV of its bottom at the zone-boundary point k = (0.5, 0, −0.5) too.", "Electrons, whose edge lies at the zone-boundary point k = (0.5, 0, 0): 1500 mₑ at 5° from the normal to the bc plane, 3900 at 3° from b and 22000 at 4° from the normal to the ab plane, with a harmonic mean of 3000. Their band comes within 0.02 eV of that edge at the zone-boundary point k = (0.5, 0, −0.5), where the gap counts as direct. Their density-of-states mass, with all bands and valleys, is 39.8 mₑ. At the edge's own wavevector, the next band lies 0.03 eV higher. Among the states within 0.1 eV of the edge, that vertical distance is no smaller.", "Holes, whose edge lies at the zone-boundary point k = (0.5, 0, −0.5): 0.95 mₑ at 10° from b, 4.72 at 11° from the normal to the bc plane and 250 normal to the ab plane, with a harmonic mean of 2.37. Their density-of-states mass, with all bands and valleys, is 3.20 mₑ. At the edge's own wavevector, the next band lies 0.70 eV lower. Among the states within 0.1 eV of the edge, that vertical distance falls to about 0.36 eV."], "on_the_method": {"known_error": "We have no test on bands as narrow as its electrons', whose masses depend strongly on the functional, and whose real carriers often hop as small polarons."}}, "run_times": {"this_property": ["r²SCAN+rVV10 single point with band energies, 5 runs (47 atoms, 24 k-points): from 34 s (bands at 82 k-points) to 82 s (bands at 320 k-points) on 16 vCPUs (AMD EPYC), summing to 5.0 min.", "BoltzTraP2, band interpolation and Boltzmann transport (47 atoms, 5 bands, 563 irreducible k-points): 10 s on 4 vCPUs (AMD EPYC).", "Together these used 81 vCPU-minutes."]}}